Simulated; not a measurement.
{"formula": "Zr4Ni3Pt", "space_group": "Pmm2", "property": "electric field gradients and quadrupole couplings", "method": {"name": "r²SCAN", "program": "our DFT code", "known_error": "These runs use's own PAW data, which differ from the ground state's."}, "notes": ["The gradients are for atoms at rest. Vzz is the tensor's principal value of largest size. A coupling is the size of eQVzz/h, for the isotope's tabulated quadrupole moment Q (Stone, IAEA, INDC(NDS)-0833, 2021). A site's number counts its element's sites in the structure's order.", "Spin–orbit coupling is left out, which can move the gradients at and beside Pt. In our tests it moved some heavy elements' by next to nothing, and Bi's in Bi₂Se₃ by over half.", "We haven't compared a gradient at Pt with measurement, so the known error doesn't cover it."], "caution": "Some of these results are doubtful; see the notes after them.", "structure": {"cell": {"a": 3.327, "b": 4.12, "c": 10.085}, "sites": [["Zr", "1a", 0, 0, 0], ["Zr", "1b", 0, 0.5, 0.2903], ["Zr", "1c", 0.5, 0, 0.5061], ["Zr", "1d", 0.5, 0.5, 0.7751], ["Ni", "1a", 0, 0, 0.7252], ["Ni", "1b", 0, 0.5, 0.5619], ["Ni", "1c", 0.5, 0, 0.2377], ["Pt", "1d", 0.5, 0.5, 0.0601]], "relaxed_in": "r²SCAN", "starting_structure": "a calculated one from the Alexandria database"}, "values": {"sites": {"Zr1": {"Vzz_1e21_V_per_m2": -1.62, "asymmetry": 0.9, "isotope": "91Zr", "quadrupole_coupling_size_MHz": 6.9, "highest_NQR_line_MHz": 1.86}, "Zr2": {"Vzz_1e21_V_per_m2": -2.52, "asymmetry": 0.17, "isotope": "91Zr", "quadrupole_coupling_size_MHz": 10.7, "highest_NQR_line_MHz": 3.19}, "Zr3": {"Vzz_1e21_V_per_m2": -2.37, "asymmetry": 0.92, "isotope": "91Zr", "quadrupole_coupling_size_MHz": 10.1, "highest_NQR_line_MHz": 2.71}, "Zr4": {"Vzz_1e21_V_per_m2": -2.47, "asymmetry": 0.28, "isotope": "91Zr", "quadrupole_coupling_size_MHz": 10.5, "highest_NQR_line_MHz": 3.1}, "Ni1": {"Vzz_1e21_V_per_m2": 5.02, "asymmetry": 0.59, "isotope": "61Ni", "quadrupole_coupling_size_MHz": 19.6, "highest_NQR_line_MHz": 10.4}, "Ni2": {"Vzz_1e21_V_per_m2": 4.5, "asymmetry": 0.21, "isotope": "61Ni", "quadrupole_coupling_size_MHz": 17.6, "highest_NQR_line_MHz": 8.87}, "Ni3": {"Vzz_1e21_V_per_m2": 3.85, "asymmetry": 0.92, "isotope": "61Ni", "quadrupole_coupling_size_MHz": 15.1, "highest_NQR_line_MHz": 8.54}, "Pt": {"Vzz_1e21_V_per_m2": 32.8, "asymmetry": 0.42, "Vzz_axis": "along a"}}}, "ground_state": {"method": "r²SCAN", "program": "our DFT code", "energy_above_hull_meV_per_atom": 14, "magnetic_order": "none"}, "notes_on_the_results": {"notes": ["By Löwdin's projections in our DFT code, Pt's d orbitals hold 8.88 electrons, and dxy + dx²−y² − (dxz + dyz)/2 − dz² is −0.05, with z along the axis of Vzz. These counts move charge from anions to cations, so they compare only between sites with like neighbours, and to about 0.03 electron. A positive imbalance makes Vzz more positive, but uneven p orbitals, which aren't counted, often outweigh it.", "The gradient at Pt is what is left of large parts that cancel.", "The gradient at Ni1, Ni2 and Ni3 is less sure than the known error says. In our repeats of gradients over 0.3 × 10²¹ V/m² that passed our other checks, our DFT code's and VASP's sizes differed by over a quarter at 17 of 48 sites of Ni, against 4% of the sites of most other elements.", "At Zr1, Zr2, Zr3, Zr4, Ni1, Ni2 and Ni3, a coarser mesh of k-points may change the gradient by up to a quarter, or by 0.04 × 10²¹ V/m² where it is small.", "Where the asymmetry is near 1, Vzz's sign and axis say little."]}, "run_times": {"this_property": ["Our DFT code, r²SCAN single point with electric field gradients (8 atoms, 2,808 k-points): 2.2 min on 4 vCPUs (Intel Xeon).", "Our DFT code, r²SCAN single point with electric field gradients on a coarser k-mesh as a check (8 atoms, 1,350 k-points): 77 s on 4 vCPUs (Intel Xeon).", "Our DFT code, r²SCAN single point (8 atoms, 640 k-points): 73 s on 4 vCPUs (AMD EPYC).", "Together these used 19 vCPU-minutes."]}}